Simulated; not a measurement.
{"step": "SiH2Cl* → SiH2* + Cl*", "face": "Rh(211)", "about": "Part of a network of reactions for the thermal atomic layer deposition of Rh on itself. The slab was cut from the crystal at rev-vdW-DF2's lattice (a = 3.811 Å), and is 8.4 Å thick, with its lowest 50% of atoms held. It has (111) terraces three atoms wide, between (100) steps. In rev-vdW-DF2's tests of this slab with Cl, CO and an adatom, a finer k-mesh than the energies' moved an energy of adsorption by up to 0.02 eV (1.3%), a wider cell (where the site was the same) by 0.006 eV (0.4%), and more held layers by 0.03 eV (1.7%), where the percentages are of those energies' mean size. The clean slab has no moment in rev-vdW-DF2, but r²SCAN+rVV10 has a magnetic state that is 2 meV an atom lower, which isn't used.", "method": "Plane-wave PAW DFT in our DFT code. rev-vdW-DF2 made the structures and vibrations, from starts that learned potentials proposed, and r²SCAN+rVV10, optB88-vdW and RPBE are single points on those structures. optB88-vdW is close kin to rev-vdW-DF2, so their agreement shows little, and RPBE has no dispersion, so it binds large fragments too weakly. A star marks what is adsorbed. Each fragment is alone in its cell on a clean face, where a film that grows is crowded and rough. Energies are electronic, with no zero-point energy unless they say so. The slab is Rh72, with its lowest 36 atoms held, in a cell of 1.07 nm² by 25 Å, with a dipole correction. Its k-mesh is 2×2 shifted for structures and 3×3 for energies, which are extrapolated from a Gaussian smearing of 0.2 eV. Each energy had a search for lower electronic states. rev-vdW-DF2's also tested for a magnet, and the other methods have spin only where it found one. Wavenumbers are with the slab held still, so by the reduced mass the stretch of a bond to one of its atoms is too low, by up to about half where that atom is much the lighter. Reactants and products are each at their lowest found, and apart, from runs that aren't among those timed here. Atoms count as bonded within 1.22 times the sum of their covalent radii plus 0.1 Å, and hollows of different stacking aren't told apart.", "search": "The learned potential PET-MAD began 18 scans and 40 guesses with the bonds half made, and refined the lowest, which it also tried at 24 other places. Another learned potential climbed from 32 copies of the lowest tops. DFT tried 1 of the lowest paths, and a lower one may exist. Moves between sites and conformers are taken to be faster than the step. One calculator jumped between all these structures, which is the likely cause of any warning on its trajectory's energy.", "known_errors": ["Against 15 barriers of small molecules on Ru, Rh, Ir and NiAl, derived from measurements (three are those of functionals that match molecular beams, one of them RPBE), the mean absolute error was 0.41 eV (46% of the mean size) in rev-vdW-DF2, 0.50 (55%) in r²SCAN+rVV10, 0.35 (39%) in optB88-vdW and 0.16 (18%) in RPBE. On average rev-vdW-DF2 put the 7 from the gas 0.56 eV (77%) too low, the 5 splittings on the surface 0.29 eV (31%) too low and the 3 recombinations 0.28 eV (22%) too high. In rev-vdW-DF2, 29 differences between them of over 0.2 eV (0.87 on average) were 58% off, and 86% had the right sign. So rev-vdW-DF2 missed our pass mark (0.2 eV and 25%, with differences under 50% off and 85% right in sign). RPBE met it. Trends between faces are barely tested. No measured case had a halogen, a precursor or a large ligand, or was on Mo or a silicide.", "A random 162 steps were searched again on PET-MAD alone, about three times as hard and from another seed. In rev-vdW-DF2 its top was over 0.1 eV lower (about 14% of a typical barrier) in 24, and that much higher in 11. Only 10 of the lower ones were converged saddles that lead to the products, and those were at most 0.5 eV lower.", "As a test of the program alone, VASP made r²SCAN+rVV10 single points on the same structures for 1099 steps of smaller fragments without spin. Its barriers differed from our DFT code's by a mean 0.004 eV (0.6% of their mean size), and by at most 0.03."], "outcome": "The top is a saddle that was converged on DFT's forces, with a negative curvature along its mode. DFT relaxations from its two sides gave the structures before and after it. Those could stop at 0.05 eV/Å, so either may be a shelf and no true minimum.", "top_above_the_reactants_eV": {"rev-vdW-DF2": 0.04, "r²SCAN+rVV10": 0.04, "optB88-vdW": 0.05, "RPBE": 0.06, "range": "0.02 eV, of values near zero (0.01 eV without RPBE)"}, "reaction_energy_eV": {"rev-vdW-DF2": -0.68, "r²SCAN+rVV10": -0.72, "optB88-vdW": -0.62, "RPBE": -0.5, "range": "0.22 eV, 35% of their mean size (0.10 eV without RPBE)", "signs": "agree"}, "rates": {"about": "By transition-state theory, at kT/h over the highest in free energy of the top and the two sides, with no tunnelling, diffusion or count of equivalent paths. Where two fragments meet, a constant is per site, and is to be multiplied by both coverages. The adsorbate's atoms vibrate harmonically on a rigid slab, with imaginary modes and those under 50 cm⁻¹ raised to that, which understates the entropy of what is loosely bound.", "°C": [200, 300, 400], "forward": {"rev-vdW-DF2_zero_point_change_to_the_top_eV": -0.01, "rev-vdW-DF2_prefactor_over_the_top_at_300_°C_per_s": "2.0e+12", "log10_rate_constant_per_s": {"rev-vdW-DF2": [11.9, 12.0, 12.0], "r²SCAN+rVV10": [11.9, 12.0, 12.0], "optB88-vdW": [11.9, 12.0, 12.0], "RPBE": [11.8, 11.9, 11.9], "range": [0.1, 0.1, 0.1], "range_without_RPBE": [0.0, 0.0, 0.0]}}, "backward": {"rev-vdW-DF2_zero_point_change_to_the_top_eV": 0.03, "rev-vdW-DF2_prefactor_over_the_top_at_300_°C_per_s": "3.9e+12", "log10_rate_constant_per_s": {"rev-vdW-DF2": [4.6, 6.0, 7.0], "r²SCAN+rVV10": [4.1, 5.6, 6.6], "optB88-vdW": [5.1, 6.4, 7.4], "RPBE": [6.3, 7.4, 8.2], "range": [2.2, 1.8, 1.6], "range_without_RPBE": [1.0, 0.8, 0.8]}}}, "in_rev-vdW-DF2": {"apart": {"SiH2Cl*": "Si to 3 Rh; H to 1 Rh; Cl to 1 Rh", "Cl*": "Cl to 2 Rh", "SiH2*": "Si to 4 Rh; H to 1 Rh (×2)"}, "along_the_path": {"before": {"eV_against_the_top_on_the_structures_mesh": -0.04, "parting_Si1–Cl4_Å": 2.24, "bonded": "Si to 3 Rh; H to 1 Rh; Cl to 1 Rh"}, "top": {"eV_against_the_top_on_the_structures_mesh": 0.0, "parting_Si1–Cl4_Å": 2.51, "bonded": "Si to 3 Rh; H to 1 Rh; Cl to 1 Rh"}, "after": {"eV_against_the_top_on_the_structures_mesh": -0.55, "parting_Si1–Cl4_Å": 3.46, "bonded": "Si to 3 Rh; H to 1 Rh; Cl to 2 Rh"}}, "at_the_top": {"bonds_to_the_slab_Å": {"Si1–Rh(s)": [2.29, 2.33, 2.38], "H3–Rh(s)": [1.65], "Cl4–Rh(s)": [2.36]}, "own_bonds_Å": {"Si1–H2": 1.49, "Si1–H3": 1.89, "Si1–Cl4": 2.51}, "bader_charge_e": 0.4, "bader_charges_e": {"Si1": 1.71, "H2": -0.6, "H3": -0.22, "Cl4": -0.49}, "work_function_eV": {"clean": 5.15, "with_it": 5.26}, "d_band_centre_of_the_bonded_atoms_when_clean_eV": -1.68, "largest_move_of_a_slab_atom_Å": 0.15, "wavenumbers_cm-1": "86i 43 187 211 267 306 340 421 636 665 1741 2158", "structure_Å": "Si1 0.00 0.00 1.43; H2 -0.37 -0.63 2.72; H3 1.86 0.02 1.75; Cl4 -0.64 2.23 2.40; Rh(s) -0.70 -0.75 -0.67; Rh(s) -0.35 1.93 0.07; Rh(s) 1.87 0.10 0.10"}}, "run_times": ["a search for a fragment's poses with the learned potential PET-MAD (76 atoms): 239 s on 16 vCPUs (AMD EPYC).", "a search for a step's saddles with the learned potential PET-MAD (76 atoms): 898 s on 16 vCPUs (Intel Xeon).", "rev-vdW-DF2 search for a saddle and its ends in our DFT code, with the learned potential PET-MAD choosing the steps (76 atoms): 381 s on 16 vCPUs (AMD EPYC).", "rev-vdW-DF2 relaxation of a slab in our DFT code (72 atoms): 34 s on 16 vCPUs (AMD EPYC).", "rev-vdW-DF2 single point on a slab in our DFT code, with a search for lower electronic states, 3 runs (72 to 76 atoms): 25 to 785 s each on 16 vCPUs (AMD EPYC, Intel Xeon).", "r²SCAN+rVV10 single point on a slab in our DFT code, with a search for lower electronic states, 2 runs (72 to 76 atoms): 122 to 177 s each on 16 vCPUs (AMD EPYC).", "optB88-vdW single point on a slab in our DFT code, with a search for lower electronic states, 2 runs (72 to 76 atoms): 38 to 79 s each on 16 vCPUs (AMD EPYC, Intel Xeon).", "RPBE single point on a slab in our DFT code, with a search for lower electronic states, 2 runs (72 to 76 atoms): 29 to 48 s each on 16 vCPUs (AMD EPYC).", "searches for saddles and their ends with a learned potential, and not DFT (76 atoms): 22 s on one shared H100.", "rev-vdW-DF2 force constants of an adsorbate by finite differences in our DFT code (76 atoms): 334 s on 16 vCPUs (AMD EPYC)."]}